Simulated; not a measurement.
{"material": "amorphous SiO₂/largely crystalline HfO₂ with an oxide layer of 75% Y and 25% Tl", "family": "dipole layers between amorphous silica and largely crystalline hafnia", "design": {"dopant": "Tl", "codopant": "Y", "share": 75}, "added_cations_1e14_per_cm2": {"Tl": 1.81, "Y": 5.44}, "method": "Learned potentials made this structure. NEP89 quenched the two films, and PET-MAD relaxed them, and then, with every mass set to 25 u, melted the middle of the stack at 5000 K, held it at 3200 K for 4.5 ps, cooled it to 1400 K in 9 ps and then to 100 K, and relaxed it. r²SCAN at 500 eV (PAW, Γ point, dipole correction) then relaxed it for up to 12 steps, towards 0.12 eV/Å. Atoms tagged 0 stayed where the potentials put them, and those tagged 2 moved as one body. The undoped stacks' and crystalline oxides' values were calculated beforehand in the DFT code, with the same PAW files. A threshold shift is the vacuum step of a blank, which is the same stack with a layer of HfO₂, less this stack's.", "check_against_measurements": "This method missed its check: for six elements, differences between mean shifts were 0.32 V off, where 0.25 was allowed and predicting no change gives 0.44. That supports a large change's direction, and not its size. The other quantities are unchecked. No measured shift was compared for Tl. Measured with Y alone, in other stacks: −0.14 V for 0.1 nm of its oxide, and −0.22 V for 0.7 nm (Zheng et al., IEEE Transactions on Electron Devices, 2022).", "limits": "There is no silicon channel, gate metal or fixed charge, and the layer was put at the interface by hand. The potentials have no explicit long-range electrostatics. PET-MAD's energies favour large dipoles more than r²SCAN's do, so it probably exaggerates differences between layers. The slab's free faces can set its gap. The melt's height is fixed by an assumed volume for each oxide, which the added thickness mostly repeats.", "note": "This is one small glass. Its step scatters from glass to glass by 0.6 to 1.2 V, depending on the layer, so only the mean of many is a prediction. A state's shares are as the DFT code divides it among the atoms, and another division would give other shares.", "zero_of_the_shifts": "The blank only adds HfO₂ to HfO₂, which should shift nothing, yet its vacuum step lies 0.26 ± 0.05 V from that of the stack with no layer, for an unknown cause. So the zero of these shifts is unsure by about that much, and those from the blank were mostly more negative than the measured ones.", "threshold_shift_of_all_cells_V": {"mean": -0.614, "standard_error": 0.071, "cells": 126, "mean_from_the_stack_with_no_layer": -0.345}, "r2SCAN": {"vacuum_step_hafnia_less_silica_eV": -1.876, "slab_gap_eV": 3.961, "highest_filled_state_shares": {"O": 0.77, "Si": 0.02, "Hf": 0.02, "Y": 0.01, "Tl": 0.19}, "lowest_empty_state_shares": {"O": 0.44, "Si": 0.0, "Hf": 0.56, "Y": 0.0, "Tl": 0.0}, "threshold_shift_V": 0.173, "largest_force_left_eV_per_angstrom": 0.084, "dopants": {"Tl": {"effective_coordination_number": 5.65, "oxygen_bond_angstrom": 2.883, "share_of_its_oxygens_on_Si": 0.47, "share_of_its_oxygens_on_Hf": 0.73}, "Y": {"effective_coordination_number": 4.89, "oxygen_bond_angstrom": 2.265, "share_of_its_oxygens_on_Si": 0.33, "share_of_its_oxygens_on_Hf": 0.74}}, "Si_O_Si_bridges": 43, "oxygens_on_one_Si": 10, "O_O_bonds": 0}, "structure_from_the_learned_potentials": {"cell_angstrom": [10.5, 10.5, 29.0], "elements": "O O O O O Si Si Si Si O Si Si O O O O O O O O Si Si O O Si Si O O O O Si O O Si Si O O Si O O Si Si Si Si O Si O O O O O O Si Si O O O Si O O O O O Si O O O O O Si O O Hf O Hf Hf Hf Hf O O O O O O O O O O O Hf O O O O O O O O O O O O O O Hf Hf Hf O O O O O Hf Hf Hf O O O O O Hf Hf Hf Hf Hf Hf O Hf O Hf Hf O O O O O Hf Hf O O Hf O O O Y O Y O Y O Y O O O Y Tl Y O Tl O O O", "tags": "011010011110010011100101011000111100001111111011100001110000000000111001221111211121211221222121121212211212212121211212122122221122111121222112111111111111111111", "positions_angstrom": [[1.5, 6.109, 8.604], [0.946, 10.292, 11.379], [9.485, 8.832, 11.808], [9.453, 1.032, 5.277], [9.638, 6.426, 9.901], [4.208, 8.184, 6.282], [9.647, 2.476, 6.072], [6.36, 6.005, 11.636], [10.227, 9.542, 10.579], [3.922, 9.335, 10.691], [7.342, 4.145, 9.563], [3.072, 6.487, 8.47], [7.533, 4.379, 7.973], [9.54, 3.232, 13.704], [8.498, 3.562, 5.658], [2.8, 2.696, 7.596], [2.088, 1.568, 9.777], [10.472, 5.442, 12.237], [2.17, 9.404, 14.143], [9.347, 2.106, 7.635], [7.524, 4.675, 6.387], [9.261, 5.587, 11.229], [7.769, 8.031, 7.715], [5.607, 2.679, 12.259], [6.704, 9.218, 7.745], [0.226, 7.08, 8.938], [7.931, 6.233, 11.986], [3.265, 4.152, 5.512], [8.193, 6.123, 6.002], [9.105, 8.671, 5.475], [1.575, 1.286, 11.278], [5.943, 0.476, 10.974], [9.344, 0.189, 9.742], [6.607, 1.919, 11.258], [9.963, 10.041, 5.788], [0.976, 9.902, 5.269], [5.645, 8.907, 6.56], [2.952, 1.328, 8.46], [5.55, 7.408, 11.562], [2.775, 1.401, 12.285], [5.23, 3.714, 13.47], [4.005, 7.772, 11.159], [9.51, 2.072, 12.578], [2.78, 7.896, 14.042], [8.674, 4.219, 10.503], [2.338, 2.895, 6.039], [8.069, 1.773, 11.924], [3.573, 6.75, 9.991], [6.289, 5.226, 10.206], [3.351, 7.867, 7.635], [0.69, 3.065, 5.907], [9.98, 10.101, 7.41], [4.397, 5.188, 6.15], [5.021, 10.227, 9.882], [5.908, 9.114, 9.134], [1.61, 6.852, 14.565], [5.934, 4.643, 5.947], [2.359, 10.478, 5.884], [3.961, 5.355, 7.718], [3.424, 9.337, 5.462], [2.252, 0.192, 7.516], [2.692, 1.472, 5.289], [4.458, 0.77, 8.724], [8.807, 7.499, 6.608], [10.143, 7.243, 7.472], [4.354, 6.725, 5.535], [0.534, 8.533, 9.574], [0.296, 2.285, 11.594], [6.748, 2.657, 9.815], [9.003, 0.622, 8.192], [7.481, 0.161, 7.762], [3.08, 7.547, 12.465], [3.977, 5.198, 23.302], [5.127, 3.447, 23.727], [9.626, 8.978, 19.886], [9.573, 4.096, 17.342], [2.34, 8.826, 19.233], [10.112, 1.869, 15.359], [10.377, 3.456, 23.731], [6.572, 0.095, 20.098], [6.632, 6.763, 20.031], [2.479, 1.037, 18.551], [2.685, 3.454, 23.678], [3.685, 3.612, 13.89], [5.447, 5.198, 21.913], [9.269, 3.24, 19.376], [9.503, 7.092, 20.276], [5.446, 8.7, 21.911], [10.373, 10.456, 23.726], [9.058, 9.595, 16.899], [7.931, 10.454, 23.677], [7.973, 8.704, 21.719], [5.448, 1.701, 21.908], [0.156, 5.448, 18.464], [2.682, 10.451, 23.674], [5.773, 8.379, 17.359], [1.391, 3.312, 20.108], [2.726, 1.706, 21.719], [1.358, 2.558, 14.828], [2.724, 8.705, 21.714], [6.718, 3.542, 20.119], [5.124, 10.45, 23.724], [5.122, 6.948, 23.726], [5.684, 5.188, 12.881], [4.405, 7.117, 16.869], [1.312, 10.456, 22.201], [7.728, 1.815, 19.524], [7.975, 5.202, 21.722], [10.373, 6.953, 23.727], [5.016, 0.872, 15.264], [7.93, 6.957, 23.677], [0.053, 0.063, 16.019], [6.565, 3.45, 22.202], [0.702, 1.708, 19.112], [1.315, 3.457, 22.203], [8.028, 8.874, 18.612], [7.876, 5.154, 18.138], [7.977, 1.706, 21.72], [7.743, 0.235, 15.928], [7.934, 3.454, 23.678], [5.699, 5.051, 18.858], [3.974, 8.699, 23.3], [9.225, 8.703, 23.305], [8.856, 5.351, 19.855], [6.561, 6.95, 22.202], [9.228, 5.203, 23.306], [2.68, 6.955, 23.67], [3.98, 1.7, 23.302], [8.444, 2.807, 16.256], [6.532, 1.834, 16.058], [6.563, 10.452, 22.201], [0.196, 8.705, 21.915], [1.702, 7.165, 20.111], [4.165, 3.767, 19.157], [4.2, 9.528, 19.39], [4.123, 7.659, 14.931], [9.228, 1.705, 23.306], [6.082, 8.644, 19.287], [0.198, 1.709, 21.915], [2.726, 5.2, 21.717], [1.31, 6.954, 22.198], [10.4, 5.042, 15.78], [0.961, 10.201, 20.119], [0.196, 5.204, 21.913], [10.466, 9.21, 13.714], [9.798, 0.773, 13.568], [4.275, 1.55, 19.496], [4.255, 6.496, 18.936], [0.564, 7.001, 16.642], [2.524, 7.768, 17.432], [1.009, 4.584, 13.884], [9.465, 8.165, 15.59], [9.307, 0.604, 18.97], [6.217, 3.368, 14.728], [2.393, 5.17, 19.465], [6.206, 9.328, 14.178], [3.1, 1.399, 14.325], [0.134, 8.686, 18.178], [7.47, 5.596, 15.059], [6.253, 1.867, 18.066], [5.382, 5.382, 16.901], [0.351, 2.533, 17.322]]}, "structure_after_r2SCAN": {"cell_angstrom": [10.5, 10.5, 29.0], "elements": "O O O O O Si Si Si Si O Si Si O O O O O O O O Si Si O O Si Si O O O O Si O O Si Si O O Si O O Si Si Si Si O Si O O O O O O Si Si O O O Si O O O O O Si O O O O O Si O O Hf O Hf Hf Hf Hf O O O O O O O O O O O Hf O O O O O O O O O O O O O O Hf Hf Hf O O O O O Hf Hf Hf O O O O O Hf Hf Hf Hf Hf Hf O Hf O Hf Hf O O O O O Hf Hf O O Hf O O O Y O Y O Y O Y O O O Y Tl Y O Tl O O O", "tags": "011010011110010011100101011000111100001111111011100001110000000000111001221111211121211221222121121212211212212121211212122122221122111121222112111111111111111111", "positions_angstrom": [[1.5, 6.109, 8.604], [0.921, 10.341, 11.381], [9.48, 8.861, 11.795], [9.453, 1.032, 5.277], [9.609, 6.44, 9.866], [4.208, 8.184, 6.282], [9.647, 2.476, 6.072], [6.343, 6.138, 11.55], [10.222, 9.558, 10.562], [3.875, 9.393, 10.622], [7.295, 4.218, 9.556], [3.072, 6.487, 8.47], [7.533, 4.379, 7.973], [9.46, 3.352, 13.597], [8.498, 3.562, 5.658], [2.8, 2.696, 7.596], [2.072, 1.571, 9.76], [10.479, 5.503, 12.186], [2.268, 9.661, 14.035], [9.347, 2.106, 7.635], [7.524, 4.675, 6.387], [9.241, 5.632, 11.21], [7.769, 8.031, 7.715], [5.47, 2.755, 12.287], [6.704, 9.218, 7.745], [0.228, 7.087, 8.934], [7.911, 6.304, 11.954], [3.265, 4.152, 5.512], [8.193, 6.123, 6.002], [9.105, 8.671, 5.475], [1.487, 1.369, 11.242], [5.87, 0.548, 10.998], [9.336, 0.202, 9.74], [6.479, 2.022, 11.27], [9.963, 10.041, 5.788], [0.976, 9.902, 5.269], [5.645, 8.907, 6.56], [2.952, 1.328, 8.46], [5.564, 7.558, 11.498], [2.624, 1.602, 12.298], [5.098, 3.904, 13.4], [4.002, 7.844, 11.101], [9.424, 2.177, 12.484], [2.849, 8.139, 13.951], [8.612, 4.259, 10.523], [2.338, 2.895, 6.039], [7.943, 1.868, 11.922], [3.579, 6.762, 9.988], [6.294, 5.385, 10.111], [3.351, 7.867, 7.635], [0.69, 3.065, 5.907], [9.98, 10.101, 7.41], [4.397, 5.188, 6.15], [5.023, 10.255, 9.872], [5.94, 9.147, 9.157], [1.656, 7.151, 14.497], [5.934, 4.643, 5.947], [2.359, 10.478, 5.884], [3.961, 5.355, 7.718], [3.424, 9.337, 5.462], [2.252, 0.192, 7.516], [2.692, 1.472, 5.289], [4.458, 0.77, 8.724], [8.807, 7.499, 6.608], [10.143, 7.243, 7.472], [4.354, 6.725, 5.535], [0.542, 8.539, 9.582], [0.158, 2.324, 11.433], [6.604, 2.777, 9.84], [9.003, 0.622, 8.192], [7.481, 0.161, 7.762], [3.073, 7.667, 12.404], [4.097, 5.652, 23.138], [5.247, 3.901, 23.563], [9.71, 9.416, 19.748], [9.608, 4.442, 17.191], [2.422, 9.223, 19.054], [9.998, 2.086, 15.266], [10.497, 3.911, 23.567], [6.661, 0.522, 19.952], [6.711, 7.263, 19.91], [2.542, 1.628, 18.354], [2.805, 3.908, 23.514], [3.545, 3.864, 13.803], [5.568, 5.652, 21.749], [9.398, 3.617, 19.259], [9.638, 7.526, 20.171], [5.566, 9.154, 21.747], [10.494, 10.91, 23.562], [9.111, 9.858, 16.741], [8.052, 10.908, 23.513], [8.094, 9.158, 21.555], [5.568, 2.155, 21.744], [0.273, 5.814, 18.316], [2.802, 10.905, 23.51], [5.862, 8.879, 17.189], [1.501, 3.784, 19.954], [2.846, 2.16, 21.555], [1.278, 2.725, 14.732], [2.844, 9.159, 21.55], [6.816, 3.959, 19.961], [5.244, 10.904, 23.56], [5.242, 7.402, 23.562], [5.588, 5.321, 12.734], [4.534, 7.558, 16.748], [1.432, 10.91, 22.037], [7.795, 2.221, 19.37], [8.095, 5.656, 21.558], [10.493, 7.407, 23.563], [5.014, 1.13, 15.185], [8.05, 7.411, 23.513], [0.126, 0.302, 15.898], [6.686, 3.904, 22.038], [0.748, 2.153, 19.0], [1.436, 3.911, 22.039], [8.102, 9.284, 18.498], [8.019, 5.597, 18.079], [8.097, 2.16, 21.556], [7.918, 0.675, 15.78], [8.054, 3.908, 23.514], [5.861, 5.55, 18.768], [4.095, 9.153, 23.136], [9.345, 9.157, 23.141], [9.108, 5.754, 19.731], [6.682, 7.404, 22.038], [9.348, 5.657, 23.142], [2.801, 7.409, 23.506], [4.1, 2.154, 23.138], [8.387, 3.23, 16.162], [6.522, 2.13, 15.948], [6.683, 10.906, 22.037], [0.317, 9.159, 21.751], [1.804, 7.591, 19.958], [4.298, 4.283, 19.033], [4.243, 10.011, 19.197], [4.224, 7.952, 14.791], [9.349, 2.16, 23.142], [6.128, 9.102, 19.135], [0.318, 2.163, 21.751], [2.846, 5.654, 21.553], [1.431, 7.408, 22.034], [10.513, 5.317, 15.654], [1.097, 10.639, 19.939], [0.316, 5.658, 21.749], [10.529, 9.386, 13.608], [9.757, 0.901, 13.478], [4.318, 2.052, 19.341], [4.414, 7.033, 18.82], [0.64, 7.303, 16.521], [2.604, 8.101, 17.289], [1.14, 4.733, 13.802], [9.482, 8.405, 15.475], [9.38, 1.002, 18.919], [6.089, 3.658, 14.675], [2.529, 5.619, 19.291], [6.258, 9.715, 13.892], [2.999, 1.5, 14.327], [0.193, 9.054, 18.032], [7.531, 5.776, 14.853], [6.27, 2.231, 17.938], [5.529, 5.847, 16.819], [0.282, 2.815, 17.174]]}, "run_times": ["melt and quench of 2 cells with the learned potential PET-MAD, 64 runs (162 atoms): 1,993 to 5,493 s each on 4 vCPUs (AMD EPYC, Intel Xeon).", "r²SCAN relaxation, 126 runs (162 atoms): 98 to 1,571 s each on 16 vCPUs (AMD EPYC, Intel Xeon).", "HSE06 single point, 3 runs (162 atoms): 834 to 1,563 s each on 16 vCPUs (Intel Xeon)."]}